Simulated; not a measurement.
{"formula": "ScAgAuAl", "space_group": "F-43m", "property": "Bader charges", "method": {"name": "r²SCAN, with Bader's analysis of the density", "program": "our DFT code", "known_error": "In our tests on over 100 crystals, our DFT code's and VASP's mean charges of an element differed by 0.01 e in the median, and by about 0.3 e at most, in perchlorates, where our DFT code's match a calculation with all the electrons."}, "notes": ["A Bader charge is not an oxidation state: in a salt it's usually smaller, and in an alloy it also counts how the atoms share the space.", "Our own script averages the atoms' charges, and gives any maximum of the density on a bond between two like atoms of a non-metal or metalloid to those atoms.", "Electrons between the atoms, as in an electride, count as an atom's unless the density has a maximum there.", "The values leave out spin–orbit coupling."], "values": {"mean_charges_e": {"Sc": 1.6, "Ag": -0.85, "Au": -1.84, "Al": 1.08}, "mean_basin_volumes_Å3": {"Sc": 10.6, "Ag": 21.1, "Au": 26.8, "Al": 11.6}}, "structure": {"cell": {"a": 6.544}, "sites": [["Sc", "4a", 0, 0, 0], ["Ag", "4c", 0.25, 0.25, 0.25], ["Au", "4d", 0.75, 0.75, 0.75], ["Al", "4b", 0.5, 0.5, 0.5]], "relaxed_in": "r²SCAN", "starting_structure": "a calculated one from the Alexandria database"}, "ground_state": {"method": "r²SCAN", "program": "our DFT code", "energy_above_hull_meV_per_atom": 62, "magnetic_order": "none"}, "run_times": {"this_property": ["Our DFT code, r²SCAN single point with Bader charges (4 atoms, 15×15×15 k-mesh): 13 s on 4 vCPUs (AMD EPYC)."]}}